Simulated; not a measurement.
{"formula": "Ca3Mn2Ge3O12", "space_group": "I4_1/a", "property": "phonon spectrum", "method": {"name": "harmonic phonons by finite displacements in r²SCAN+U", "program": "The DFT code for the forces and phonopy 4.13 for the interpolation, with our own scripts for the force constants and sums", "known_error": "In our tests of r²SCAN on magnetic insulators, mostly with a U, the highest optical frequency at Γ, without any longitudinal shift, was typically 1% from the measured one and at worst 35% (17 crystals), and the entropy, which lacks the spins' part, up to 22% too low (4)."}, "notes": ["The force constants are from frozen waves at 2 distinct wavevectors, on a superlattice that is at least 12 Å across.", "The LO–TO splitting is from Born charges and ε∞ found by perturbation theory with PBEsol+U, on the crystal as relaxed in PBEsol+U, with a U of 3.9 eV on Mn, so the longitudinal modes and the highest frequency are less sure than the rest.", "The sums over the modes are given whether or not the crystal survives to each temperature, and leave out anharmonicity, thermal expansion and the spins' part.", "An instability between the calculated wavevectors could be missed, as could a weak one to a uniform strain.", "The Debye temperature is that of a Debye spectrum with the same mean frequency, and can lie far from the usual one, which rests on the sound waves.", "The dispersion's lines are in the reciprocal axes of the conventional cell, and run from Γ up to the wave that doubles the primitive cell. A point with * is interpolated, which is least sure for the lowest branches, and can make a real mode imaginary. At ζ = 0 the longitudinal modes have their shift for that direction. Only the lowest and the highest modes are listed, and … stands for the rest.", "Wavevectors q are in the reciprocal axes of the conventional cell.", "The remaining notes are on the crystal's structure and ground state.", "In our tests on oxides, the gap in r²SCAN with a U missed measured ones by 0.5 eV on average, and was about as often too wide as too narrow.", "r²SCAN+U can choose the wrong magnetic order, or give one to a crystal that really has none."], "values": {"has_imaginary_modes": false, "highest_frequency_cm-1": 815, "optical_frequencies_at_gamma_cm-1": [64, 64, 111, 111, 117, 123, 123, 123, 123, 124, 125, 129, 129, 129, 135, 140, 144, 147, 151, 151, 151, 151, 151, 152, 153, 157, 157, 160, 160, 161, 165, 165, 165, 166, 167, 168, 168, 170, 170, 176, 178, 178, 183, 185, 186, 187, 187, 189, 189, 200, 200, 201, 211, 213, 215, 215, 216, 218, 218, 222, 228, 228, 228, 230, 231, 234, 234, 236, 237, 237, 237, 245, 248, 248, 255, 257, 257, 261, 261, 265, 265, 267, 272, 273, 274, 275, 275, 276, 276, 279, 285, 285, 289, 289, 291, 296, 296, 297, 300, 301, 302, 302, 305, 305, 306, 310, 313, 313, 313, 316, 316, 321, 321, 323, 329, 330, 331, 331, 331, 333, 335, 335, 336, 339, 344, 347, 347, 347, 353, 353, 356, 358, 363, 365, 369, 369, 369, 371, 372, 372, 382, 384, 384, 389, 394, 396, 396, 399, 399, 399, 405, 405, 408, 411, 423, 424, 424, 424, 426, 428, 434, 434, 438, 443, 445, 448, 457, 458, 458, 464, 467, 471, 471, 476, 478, 478, 480, 489, 491, 492, 493, 493, 500, 503, 503, 510, 510, 524, 550, 610, 610, 633, 633, 635, 657, 657, 659, 661, 662, 662, 662, 677, 681, 681, 685, 685, 699, 699, 700, 708, 708, 708, 720, 720, 725, 737, 743, 743, 746, 747, 747, 754, 760, 767, 769, 771, 771, 778, 780, 780, 781, 783, 789, 793, 815, 815, 815], "frequencies_at_zone_boundary_cm-1": {"q = (0, 0, 1)": [45, 45, 91, 91, 93, 93, 95, 95, 102, 102, 109, 109, 125, 125, 135, 135, 138, 138, 146, 146, 148, 148, 157, 157, 160, 160, 160, 160, 163, 163, 164, 164, 164, 164, 167, 167, 168, 168, 170, 170, 179, 179, 180, 180, 181, 181, 185, 185, 189, 189, 191, 191, 192, 192, 195, 195, 201, 201, 206, 206, 209, 209, 210, 210, 226, 226, 235, 235, 239, 239, 241, 241, 244, 244, 251, 251, 252, 252, 259, 259, 261, 261, 266, 266, 266, 266, 271, 271, 274, 274, 281, 281, 287, 287, 287, 287, 292, 292, 295, 295, 301, 301, 301, 301, 305, 305, 307, 307, 313, 313, 314, 314, 319, 319, 320, 320, 324, 324, 325, 325, 332, 332, 335, 335, 341, 341, 348, 348, 350, 350, 353, 353, 358, 358, 360, 360, 362, 362, 368, 368, 377, 377, 377, 377, 386, 386, 387, 387, 395, 395, 399, 399, 401, 401, 412, 412, 415, 415, 424, 424, 434, 434, 437, 437, 441, 441, 445, 445, 455, 455, 458, 458, 462, 462, 466, 466, 479, 479, 479, 479, 485, 485, 492, 492, 503, 503, 515, 515, 516, 516, 528, 528, 607, 607, 636, 636, 654, 654, 660, 660, 666, 666, 667, 667, 675, 675, 677, 677, 691, 691, 692, 692, 709, 709, 718, 718, 735, 735, 745, 745, 748, 748, 768, 768, 769, 769, 774, 774, 775, 775, 777, 777, 777, 777, 795, 795, 801, 801, 802, 802]}, "dispersion_cm-1": {"(ζ, 0, 0)": {"ζ = 0": [0, 0, 0, 64, 64, 111, 112, 117, 123, 123, 123, 124, 124, 125, 129, 129, 129, 135, 140, "…", 788, 789, 793, 815, 815, 815], "ζ = 1/2*": [48, 48, 61, 79, 80, 98, 102, 104, 108, 111, 114, 120, 123, 126, 132, "…", 794, 797, 809, 810, 811], "ζ = 1": [45, 45, 91, 91, 93, 93, 95, 95, 102, 102, 109, 109, 125, 125, 135, 135, 138, 138, 146, 146, 148, 148, 157, 157, 160, 160, 160, 160, 163, 163, "…", 777, 777, 777, 777, 795, 795, 801, 801, 802, 802]}, "(ζ, ζ, 0)": {"ζ = 0": [0, 0, 0, 64, 64, 111, 112, 117, 123, 123, 123, 124, 124, 125, 129, 129, 129, 135, 140, "…", 788, 789, 793, 815, 815, 815], "ζ = 1/4*": [32, 35, 64, 65, 75, 102, 103, 109, 112, 116, 118, 121, 122, 129, 129, "…", 791, 796, 811, 813, 814], "ζ = 1/2*": [59, 59, 71, 71, 89, 89, 99, 99, 118, 118, 120, 120, 128, 128, 133, 133, 139, 139, 143, 143, 149, 149, 151, 151, 155, 155, 155, 155, 158, 158, "…", 776, 776, 779, 779, 789, 789, 803, 803, 812, 812]}, "(0, 0, ζ)": {"ζ = 0": [0, 0, 0, 64, 64, 111, 111, 117, 123, 123, 123, 123, 124, 125, 129, 129, 129, 135, 140, 144, 147, 151, 151, "…", 789, 792, 793, 815, 815, 815], "ζ = 1/2*": [34, 34, 70, 70, 82, 104, 104, 104, 107, 114, 121, 121, 124, 130, 132, 132, 132, 138, 138, 144, 144, "…", 791, 794, 794, 809, 809, 812], "ζ = 1": [45, 45, 91, 91, 93, 93, 95, 95, 102, 102, 109, 109, 125, 125, 135, 135, 138, 138, 146, 146, 148, 148, 157, 157, 160, 160, 160, 160, 163, 163, "…", 777, 777, 777, 777, 795, 795, 801, 801, 802, 802]}}, "density_of_states": {"bin_width_cm-1": 50, "percent_of_modes": [0, 2, 7, 14, 8, 11, 12, 9, 7, 7, 3, 0, 3, 5, 5, 6, 1]}, "mean_frequency_cm-1": 377, "mean_frequency_by_element_cm-1": {"Ca": 224, "Mn": 280, "Ge": 294, "O": 452}, "debye_temperature_of_the_mean_frequency_K": 723, "widest_gap_cm-1": 56, "branch_groups": [{"branches": 192, "range_cm-1": [0, 551], "kinetic_energy_percent": {"O": 53, "Ca": 19, "Ge": 16, "Mn": 12}}, {"branches": 48, "range_cm-1": [607, 815], "kinetic_energy_percent": {"O": 87, "Ge": 11}}], "zero_point_energy_meV_per_atom": 70.1, "vibrational_free_energy_meV_per_atom": {"50 K": 70, "100 K": 69, "200 K": 61, "298 K": 47, "600 K": -34, "1000 K": -195}, "vibrational_entropy_J_per_K_mol_atoms": {"50 K": 0.7, "100 K": 3.6, "200 K": 11.0, "298 K": 17.7, "600 K": 32.5, "1000 K": 44.6}, "isochoric_heat_capacity_J_per_K_mol_atoms": {"50 K": 1.9, "100 K": 6.9, "200 K": 14.6, "298 K": 18.7, "600 K": 23.0, "1000 K": 24.2}, "isochoric_specific_heat_at_298_K_J_per_g_K": 0.584, "mean_on_site_force_constant_N_per_m": {"Ca": 137, "Mn": 305, "Ge": 550, "O": 230}, "rms_displacement_along_one_axis_at_298_K_Å": {"Ca": 0.08, "Mn": 0.065, "Ge": 0.067, "O": 0.082}, "rms_displacement_along_one_axis_at_0_K_Å": {"Ca": 0.047, "Mn": 0.037, "Ge": 0.035, "O": 0.055}, "rms_displacement_by_axis_at_298_K_Å": {"Ca": {"c": 0.079, "perpendicular to c": 0.081}, "Mn": {"c": 0.064, "perpendicular to c": 0.066}, "Ge": {"c": 0.064, "perpendicular to c": 0.068}, "O": {"c": 0.081, "perpendicular to c": 0.083}}}, "measured": ["Measured on Ca3Mn2Ge3O12 (garnet): Debye temperature 480 K (calorimetric)."], "structure": {"origin_choice": 2, "cell": {"a": 12.323, "c": 12.368}, "sites": [["Ca", "8e", 0, 0.25, 0.3722], ["Ca", "16f", 0.1251, 0.0027, 0.7503], ["Mn", "8c", 0, 0, 0], ["Mn", "8d", 0, 0, 0.5], ["Ge", "4a", 0, 0.25, 0.125], ["Ge", "4b", 0, 0.25, 0.625], ["Ge", "16f", 0.1251, 0.4962, 0.7583], ["O", "16f", 0.0321, 0.4459, 0.8564], ["O", "16f", 0.0357, 0.0501, 0.3377], ["O", "16f", 0.0482, 0.1492, 0.0358], ["O", "16f", 0.0521, 0.3467, 0.5326], ["O", "16f", 0.1438, 0.0373, 0.5455], ["O", "16f", 0.1623, 0.4696, 0.0599]], "relaxed_in": "r²SCAN+U (U = 1.7 eV on Mn)", "starting_structure": "a measured one from the Crystallography Open Database"}, "ground_state": {"method": "r²SCAN+U", "program": "dft", "energy_above_hull_meV_per_atom": 0, "magnetic_order": "antiferromagnetic"}, "notes_on_the_results": {"notes": ["The optical frequencies at Γ are without the shift of the longitudinal modes, which takes none above the highest.", "The zone's boundary is listed only where a wave doubles the cell. The softest mode there has 45% of its kinetic energy on Ge and 40% on O, and moves the atoms mostly perpendicular to c.", "The forces are those of its calculated antiferromagnetic order at 0 K."]}, "run_times": {"this_property": ["r²SCAN+U single point, 100 runs (spin-polarised): from 1.9 min (80 atoms, 32 k-points) to 15 min (160 atoms, 16 k-points) on 16 vCPUs, summing to 9.2 h.", "PBEsol+U single point, 3 runs (80 atoms, spin-polarised): from 42 s (16 k-points) to 73 s (45 k-points) on 16 vCPUs (Intel Xeon), summing to 2.7 min.", "PBEsol+U search for the lowest filling of the orbitals (80 atoms, 4 k-points, spin-polarised, light settings): 1.9 min on 4 vCPUs (Intel Xeon).", "PBEsol+U relaxation (80 atoms, 16 k-points, spin-polarised, 7 steps): 2.6 min on 16 vCPUs (Intel Xeon).", "PBEsol+U single point with band energies, 2 runs (80 atoms, 45 k-points, spin-polarised): 76 s (bands at 19 k-points) and 2.7 min (bands at 25 k-points) on 16 vCPUs (Intel Xeon).", "PBEsol+U DFPT permittivity and Born charges with their ground state (80 atoms, 3×3×3 k-mesh, further k-points of its own for the field's response, spin-polarised): 12 min on 16 vCPUs (Intel Xeon).", "phonopy, phonon spectrum and thermal properties from given force constants (80 atoms): 30 s on 4 vCPUs (AMD EPYC).", "phonopy, phonon density of states from given force constants (80 atoms): 10 s on 4 vCPUs (AMD EPYC).", "phonopy, phonon dispersion from given force constants (80 atoms): 4 s on 4 vCPUs (AMD EPYC).", "Together these used 154 vCPU-hours."]}}